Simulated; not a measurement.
{"formula": "SrLaO2(O2)", "space_group": "Cm", "property": "a calculation that gave no result", "of": {"calculation": "the phonons' Boltzmann equation", "settings": {"functional": "r2SCAN", "temperature": 300, "grain": 100}}, "method": {"name": "the phonons' Boltzmann equation, for the crystal as relaxed in r²SCAN", "program": "dft"}, "notes": ["The remaining notes are on the crystal's structure and ground state.", "Where the moments lie on non-metals, the gap in r²SCAN can be far narrower than a hybrid functional's.", "r²SCAN can choose the wrong magnetic order, or give one to a crystal that really has none."], "caution": "The crystal's structure or ground state is in some doubt; see the notes after the results.", "structure": {"cell": {"a": 6.924, "b": 4.14, "c": 7.007, "beta": 97.97}, "sites": [["Sr", "2a", 0, 0, 0], ["La", "2a", 0.3975, 0, 0.418], ["O", "2a", 0.0513, 0, 0.3739], ["O", "2a", 0.3538, 0, 0.0932], ["O", "2a", 0.6332, 0, 0.7701], ["O", "2a", 0.7708, 0, 0.654]], "relaxed_in": "r²SCAN", "starting_structure": "a calculated one from the Alexandria database"}, "ground_state": {"method": "r²SCAN", "program": "dft", "energy_above_hull_meV_per_atom": 90, "magnetic_order": "ferromagnetic", "kind_of_order_is_decided_in_this_method": false}, "notes_on_the_results": {"notes": ["The conductivity isn't settled, since in 1 of the first 2 pairs of displaced supercells the electrons settled with other magnetic moments than the crystal's at rest.", "The remaining notes are on the crystal's structure and ground state.", "The magnetic order is undecided, since the lowest states are too close to rank with confidence.", "The gap depends on the order: in r²SCAN and on the same k-points, another state, with opposed spins and no net moment, has a gap that is 0.13 eV wider."]}, "run_times": {"this_calculation": ["Drawing of randomly displaced supercells: 1 s on 4 vCPUs (Intel Xeon).", "r²SCAN single point, 4 runs (spin-polarised): from 14 s (18 atoms, 54 k-points) to 64 s (30 atoms, 48 k-points) on 16 vCPUs (AMD EPYC), summing to 2.2 min.", "Together these used 36 vCPU-minutes."]}}